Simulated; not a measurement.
{"formula": "Sc8Ge3SiTe4", "space_group": "R-3m", "property": "optical response and colour of a metal", "method": {"name": "r²SCAN", "program": "dft", "known_error": "In our tests on 21 metals, its reflectance near 633 nm missed the measured one by 4 percentage points in the median, but by 19 to 28 in copper, TiN and AuAl₂, and in an earlier test by 38 in VN."}, "notes": ["The spectrum is that of independent particles, without local fields or spin–orbit coupling. The free electrons' damping isn't calculated, but taken as 0.1 eV. The transitions between bands are smeared by 0.1 eV, and their lifetimes, which would smooth peaks and dips, are left out.", "A reflectance is a flat surface's at normal incidence, and the colour is that of its mirror reflection in daylight. They and ε are means over polarisations. The film is free-standing and has that mean ε, and the sunlight is AM1.5G. The sphere is far smaller than the wavelength, and a value for a range is a mean over photon energy.", "The lowest plasmon is taken as the first energy at which ε₁ rises through zero with an ε₂ under 2, or under 5 if that zero is sharp. The strongest peak of energy loss can lie far higher. Over 8 eV ε₁ often grazes zero, so the plasmon can be many eV wide, and another zero could have counted. Its energy hasn't been tested against measurement."], "values": {"unscreened_plasma_energy_of_free_electrons_eV": 2.18, "least_unscreened_plasma_energy_over_polarisations_eV": 2.09, "polarisation_of_plasmon_and_onset": "none, as they are those of the mean ε", "lowest_plasmon_eV": 16.31, "interband_onset_eV": null, "reflectance_percent": {"450 nm": 40, "550 nm": 39, "633 nm": 44, "650 nm": 45}, "permittivity_at_633_nm": {"ε1": 4.7, "ε2": 14}, "interband_ε2": {"0.5 eV": 4.3, "0.75 eV": 8.6, "1 eV": 15, "1.25 eV": 19, "1.5 eV": 20, "2 eV": 14, "3 eV": 12, "5 eV": 7.5}, "colour_CIELAB": {"L*": 69, "a*": 4, "b*": 0, "C*": 4}, "sunlight_absorbed_by_an_opaque_piece_percent": 56, "daylight_through_a_10_nm_film_percent": 35, "width_of_hyperbolic_range_eV": 0.0, "absorption_of_a_small_sphere_in_water_um2_per_um3": {"400 to 700 nm": 14, "700 to 1350 nm": 4.6}, "mean_interband_ε2_from_800_to_2500_nm": 14}, "structure": {"cell": {"a": 8.013, "c": 20.133}, "sites": [["Sc", "6c", 0, 0, 0.239], ["Sc", "18h", 0.1663, 0.8337, 0.5722], ["Ge", "9d", 0.5, 0, 0.5], ["Si", "3b", 0, 0, 0.5], ["Te", "3a", 0, 0, 0], ["Te", "9e", 0.5, 0, 0]], "relaxed_in": "r²SCAN", "starting_structure": "a calculated one from the Alexandria database"}, "ground_state": {"method": "r²SCAN", "program": "dft", "energy_above_hull_meV_per_atom": 29, "magnetic_order": "none"}, "notes_on_the_results": {"notes": ["The free electrons' plasma energy is 2.18 eV (2.2 across c and 2.1 along c). The mean ε₁ first rises through zero at 0.47 eV, but with an ε₂ of 9.2 that is too damped to count as a plasmon. The lowest zero that is sharp, or has little loss, is the plasmon at 16.31 eV.", "Up to 8 eV, the mean ε₂ of the transitions between bands has a local peak of 20 at 1.4 eV. It is already over 1 at 0.3 eV, the lowest energy that is looked at, so no onset is given. A clear window, in which it stays under 1 just above the plasmon, is looked for only where the plasmon lies under 5 eV.", "The absorption of a small sphere of it in water has no strong, clear peak between 0.5 and 5 eV, but rises to 64 μm² per μm³ by 5 eV. The sphere's plasmon needs ε₁ near −3.5 and a small ε₂.", "From 5.14 eV to 6.03 eV, ε₁ is negative for one polarisation and positive for another, and that is the widest of several such stretches. But to count as hyperbolic it has to be larger in size than ε₂ in both, and no such range is 0.05 eV wide. Within that stretch it comes nearest at 5.25 eV, where ε is −1.0 + 6.8i across c and 0.83 + 5.4i along c."]}, "run_times": {"this_property": ["r²SCAN single point with independent-particle optics (16 atoms, 196 k-points, 245 bands, k·p interpolation between the k-points): 5.0 min on 4 vCPUs (AMD EPYC)."]}}